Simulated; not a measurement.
{"formula": "Cs3Sb", "space_group": "Fm-3m", "property": "orbital make-up of the electronic states", "method": {"name": "r²SCAN+rVV10, with Löwdin's projections of the states", "program": "our DFT code", "known_error": "In our tests on 61 crystals, our DFT code and VASP agreed within 0.05 eV on a centre and 1 point on a share nine times in ten, but another choice of orbitals often changes a share by 10 to 60% of itself, and typically moves a centre by 0.1 eV, or by 0.3 for an early metal's d and 0.7 for a metal's p."}, "notes": ["Our DFT code projects the states on free atoms' orbitals, made orthogonal by Löwdin's method, and our own script averages over energy, so counts and shares are approximate.", "A shell's centre is the mean energy of the middle 80% of its filled states, over all its element's atoms, and its marks are the means around their 10% and 90% points. Its count includes its share of the bonds, so a formally empty shell has one too.", "Energies are from the valence-band top, and states are counted down to −17 eV. A shell may have gaps between its marks, so its centre is a mean and needn't be a level. Weight in a distant band can pull a mark far out, and the centre too.", "The shares of the highest filled and the lowest empty state are means over any states that are degenerate with them. Those within 0.3 eV can differ, since a flatter band nearby can outweigh that state.", "The empty d shell of Cs isn't projected on, so the other atoms' shares take in part of that weight.", "These states are calculated without spin–orbit coupling, which would split Cs 5p and Sb 5p.", "The remaining notes are on the crystal's structure and ground state.", "The gap in r²SCAN+rVV10 is typically 20 to 30% too narrow, by our tests.", "With spin–orbit coupling a gap in r²SCAN+rVV10 is usually too narrow, so it needn't be nearer the real one than the gap without."], "caution": "Some of these results are doubtful; see the notes after them.", "values": {"filled_shells": {"Cs 5p": {"electrons_per_atom": 5.9, "centre_eV": -10.09, "lower_mark_eV": -11.0, "upper_mark_eV": -9.5}, "Sb 5s": {"electrons_per_atom": 1.8, "centre_eV": -7.19, "lower_mark_eV": -7.7, "upper_mark_eV": -7.1}, "Sb 5p": {"electrons_per_atom": 4.8, "centre_eV": -0.45, "lower_mark_eV": -0.8, "upper_mark_eV": -0.2}}, "shares_within_0.3_eV_of_the_valence_band_top_percent": {"Sb 5p": 86, "the rest": 14}, "shares_within_0.3_eV_of_the_conduction_band_bottom_percent": {"Sb 5s": 1, "Sb 5p": 1, "the rest": 98}, "shares_of_the_highest_filled_state_percent": {"Sb 5p": 93, "the rest": 7}, "shares_of_the_lowest_empty_state_percent": {"the rest": 100}}, "structure": {"cell": {"a": 9.084}, "sites": [["Cs", "4a", 0, 0, 0], ["Cs", "8c", 0.25, 0.25, 0.25], ["Sb", "4b", 0.5, 0.5, 0.5]], "relaxed_in": "r²SCAN+rVV10", "starting_structure": "a calculated one from the Materials Project"}, "ground_state": {"method": "r²SCAN+rVV10", "program": "our DFT code", "energy_above_hull_meV_per_atom": 5, "magnetic_order": "none"}, "notes_on_the_results": {"notes": ["The highest energy at which Cs 5p holds most of the states is −9.46 eV, and the next band begins 2.00 eV above that.", "The rest of the states lies in shells that aren't named, such as most elements' outer s, or in no orbital, as between the atoms. At the conduction-band bottom it is so large that the named shells are a poor description. Most metals' empty p shells aren't projected on, so their neighbours' counts and shares take in part of that weight.", "The remaining notes are on the crystal's structure and ground state.", "The crystal lies 5 meV per atom above another structure of this formula, one from our own calculations in space group Pmmn."]}, "run_times": {"this_property": ["Our DFT code, r²SCAN+rVV10 single point with density of states (4 atoms, 5×5×5 k-mesh, 11×11×11 k-mesh for the density of states): 11 s on 4 vCPUs (AMD EPYC)."]}}